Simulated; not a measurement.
{"formula": "Ca8PdAg2", "space_group": "Cm", "property": "electric field gradients and quadrupole couplings", "method": {"name": "r²SCAN", "program": "our DFT code", "known_error": "In our tests on 74 crystals, 83 quadrupole couplings of various elements lay typically 10% from the measured ones, and within 25% four times in five, though small ones can be far off."}, "notes": ["The gradients are for atoms at rest. Vzz is the tensor's principal value of largest size. A coupling is the size of eQVzz/h, for the isotope's tabulated quadrupole moment Q (Stone, IAEA, INDC(NDS)-0833, 2021). A site's number counts its element's sites in the structure's order.", "The gradient at Pd is what is left of large parts that cancel. In our repeats of gradients over 0.3 × 10²¹ V/m² that passed our other checks, our DFT code's and VASP's sizes differed by over a quarter at 3 of 36 sites of Pd and 12 of 55 of Pt."], "caution": "Some of these results are doubtful; see the notes after them.", "structure": {"cell": {"a": 8.843, "b": 13.671, "c": 6.6, "beta": 113.28}, "sites": [["Ca", "2a", 0, 0, 0], ["Ca", "2a", 0.3055, 0, 0.6297], ["Ca", "4b", 0.14, 0.3045, 0.7945], ["Ca", "4b", 0.3663, 0.3733, 0.4038], ["Ca", "4b", 0.436, 0.1308, 0.1769], ["Pd", "2a", 0.6469, 0, 0.0229], ["Ag", "4b", 0.1719, 0.1884, 0.3449]], "relaxed_in": "r²SCAN", "starting_structure": "a calculated one from the Alexandria database"}, "values": {"sites": {"Ca1": {"Vzz_1e21_V_per_m2": -0.42, "asymmetry": 0.32, "Vzz_axis": "along a (towards a neighbouring Pd)", "isotope": "43Ca", "quadrupole_coupling_size_MHz": 0.413, "highest_NQR_line_MHz": 0.088}, "Ca2": {"Vzz_1e21_V_per_m2": 1.69, "asymmetry": 0.72, "Vzz_axis": "at 75° to its shortest bond (to Pd)", "isotope": "43Ca", "quadrupole_coupling_size_MHz": 1.67, "highest_NQR_line_MHz": 0.338}, "Ca3": {"Vzz_1e21_V_per_m2": -2.4, "asymmetry": 0.3, "Vzz_axis": "at 25° to its shortest bond (to Pd)", "isotope": "43Ca", "quadrupole_coupling_size_MHz": 2.37, "highest_NQR_line_MHz": 0.502}, "Ca4": {"Vzz_1e21_V_per_m2": 1.01, "asymmetry": 0.24, "Vzz_axis": "at 53° to its shortest bond (to Ag)", "isotope": "43Ca", "quadrupole_coupling_size_MHz": 0.994, "highest_NQR_line_MHz": 0.212}, "Ca5": {"Vzz_1e21_V_per_m2": 2.9, "asymmetry": 0.87, "Vzz_axis": "at 81° to its shortest bond (to Pd)", "isotope": "43Ca", "quadrupole_coupling_size_MHz": 2.86, "highest_NQR_line_MHz": 0.564}, "Pd": {"Vzz_1e21_V_per_m2": -1.5, "asymmetry": 0.0, "isotope": "105Pd", "quadrupole_coupling_size_MHz": 24.0, "highest_NQR_line_MHz": 7.19}, "Ag": {"Vzz_1e21_V_per_m2": -6.34, "asymmetry": 0.72}}}, "ground_state": {"method": "r²SCAN", "program": "our DFT code", "energy_above_hull_meV_per_atom": 77, "magnetic_order": "none"}, "notes_on_the_results": {"notes": ["At Ca1, a coarser mesh of k-points changes the gradient by 9%.", "At Pd and Ag, a coarser mesh of k-points may change the gradient by up to a quarter, or by 0.04 × 10²¹ V/m² where it is small.", "Where the asymmetry is near 1, Vzz's sign and axis say little."]}, "run_times": {"this_property": ["Our DFT code, r²SCAN single point with electric field gradients, 2 runs (11 atoms): 26 s (240 k-points) and 47 s (528 k-points) on 16 vCPUs (Intel Xeon)."]}}